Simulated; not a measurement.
{"formula": "YTaRu2", "space_group": "Fm-3m", "property": "optical response and colour of a metal", "method": {"name": "r²SCAN", "program": "dft", "known_error": "In our tests on 21 metals, its reflectance near 633 nm missed the measured one by 4 percentage points in the median, but by 19 to 28 in copper, TiN and AuAl₂, and in an earlier test by 38 in VN."}, "notes": ["The spectrum is that of independent particles, without local fields or spin–orbit coupling. The free electrons' damping isn't calculated, but taken as 0.1 eV. The transitions between bands are smeared by 0.1 eV, and their lifetimes, which would smooth peaks and dips, are left out.", "A reflectance is a flat surface's at normal incidence, and the colour is that of its mirror reflection in daylight. They and ε are means over polarisations. The film is free-standing and has that mean ε, and the sunlight is AM1.5G. The sphere is far smaller than the wavelength, and a value for a range is a mean over photon energy. The dip is the lowest clear local minimum from 390 to 750 nm, and its place is only rough.", "The lowest plasmon is taken as the first energy at which ε₁ rises through zero with an ε₂ under 2, or under 5 if that zero is sharp. The strongest peak of energy loss can lie far higher. Over 8 eV ε₁ often grazes zero, so the plasmon can be many eV wide, and another zero could have counted. Its energy hasn't been tested against measurement."], "structure": {"cell": {"a": 6.511}, "sites": [["Y", "4a", 0, 0, 0], ["Ta", "4b", 0.5, 0.5, 0.5], ["Ru", "8c", 0.25, 0.25, 0.25]], "relaxed_in": "r²SCAN", "starting_structure": "a calculated one from the Materials Project"}, "values": {"unscreened_plasma_energy_of_free_electrons_eV": 2.69, "lowest_plasmon_eV": 13.73, "interband_onset_eV": null, "reflectance_percent": {"450 nm": 51, "550 nm": 48, "633 nm": 54, "650 nm": 56}, "permittivity_at_633_nm": {"ε1": -0.18, "ε2": 20}, "dip_in_reflectance": {"wavelength_nm": 410, "reflectance_percent": 47}, "interband_ε2": {"0.5 eV": 98, "0.75 eV": 59, "1 eV": 38, "1.25 eV": 35, "1.5 eV": 39, "2 eV": 19, "3 eV": 17, "5 eV": 12}, "plasmonic_quality_−ε1/ε2_at_633_nm": 0.01, "colour_CIELAB": {"L*": 76, "a*": 3, "b*": -1, "C*": 3}, "sunlight_absorbed_by_an_opaque_piece_percent": 42, "daylight_through_a_10_nm_film_percent": 24, "absorption_of_a_small_sphere_in_water_um2_per_um3": {"400 to 700 nm": 12, "700 to 1350 nm": 4.0}, "mean_interband_ε2_from_800_to_2500_nm": 50}, "ground_state": {"method": "r²SCAN", "program": "dft", "energy_above_hull_meV_per_atom": 87, "magnetic_order": "none"}, "notes_on_the_results": {"notes": ["The mean ε₁ first rises through zero at 0.23 eV, but with an ε₂ of 159 that is too damped to count as a plasmon. The lowest zero that is sharp, or has little loss, is the plasmon at 13.73 eV.", "Up to 8 eV, the mean ε₂ of the transitions between bands has local peaks of 26 at 3.6 eV and 9.3 at 6.5 eV. It is already over 1 at 0.3 eV, the lowest energy that is looked at, so no onset is given. A clear window, in which it stays under 1 just above the plasmon, is looked for only where the plasmon lies under 5 eV.", "The absorption of a small sphere of it in water has no strong, clear peak between 0.5 and 5 eV, but rises to 40 μm² per μm³ by 5 eV. The sphere's plasmon needs ε₁ near −3.5 and a small ε₂.", "The remaining notes are on the crystal's structure and ground state.", "The crystal lies 87 meV per atom above another structure of this formula, one from OQMD in space group P4/mmm."]}, "run_times": {"this_property": ["r²SCAN single point with independent-particle optics (4 atoms, 1,024 k-points, 70 bands, k·p interpolation between the k-points): 24 s on 4 vCPUs (AMD EPYC)."]}}